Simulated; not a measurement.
{"formula": "Y6PdTe2", "space_group": "Pnma", "property": "surface energy and work function", "of": {"face": "(1 0 1)", "termination": "Y, with half a plane of Y at 1.39 Å, Pd at 1.90 Å, Y at 2.35 Å, Te at 2.55 Å and Y at 2.87 Å beneath it as cut"}, "method": {"name": "r²SCAN+rVV10 on a slab", "program": "dft", "known_error": "In our r²SCAN tests on four faces of Fe and Ni, work functions were 0.25 to 1.0 eV too low, and Fe's mean surface energy matched measurement; other magnets' are untested."}, "notes": ["The slab was started in the crystal's magnetic order, and no other was tried at the face.", "The surface stress is rough: in our test on one face of a metal, it went from 0.8 to 1.9 N/m with the mesh and the thickness.", "The cut isn't flat, but goes round some atoms.", "The cut breaks 12.1 Y–Te (3.07 to 3.35 Å), 8.1 Y–Y (3.60 to 3.93 Å) and 4.0 Y–Pd (3.04 Å) bonds per nm², for the two new faces together.", "The slab is bare and stoichiometric. A learned potential (PET-OMat) chose its cut and starting positions, from which r²SCAN+rVV10 relaxed it, with its middle held. A reconstruction may have been missed, and no other thickness was tried.", "The values leave out spin–orbit coupling."], "caution": "The crystal's structure or ground state is in some doubt; see the notes after the results.", "values": {"surface_energy_J_per_m2": 1.08, "work_function_eV": 3.19, "tensile_surface_stress_averaged_over_directions_N_per_m": 0.5, "outer_atoms_move_out_from_slab_middle_A": {"Y": -0.3}}, "structure": {"cell": {"a": 21.831, "b": 4.017, "c": 11.565}, "sites": [["Y", "4c", 0.0042, 0.25, 0.115], ["Y", "4c", 0.1099, 0.25, 0.7973], ["Y", "4c", 0.1585, 0.25, 0.5225], ["Y", "4c", 0.2637, 0.25, 0.2362], ["Y", "4c", 0.3585, 0.25, 0.5577], ["Y", "4c", 0.4742, 0.25, 0.8806], ["Pd", "4c", 0.4245, 0.25, 0.1258], ["Te", "4c", 0.1238, 0.25, 0.2626], ["Te", "4c", 0.236, 0.25, 0.9512]], "relaxed_in": "r²SCAN+rVV10", "starting_structure": "a calculated one from the Materials Project", "slab": {"atoms": 36, "thickness_A": 10.2, "surface_cell": {"a": 4.02, "b": 24.7, "gamma": 90.0}}}, "ground_state": {"method": "r²SCAN+rVV10", "program": "dft", "energy_above_hull_meV_per_atom": 0, "magnetic_order": "ferromagnetic"}, "notes_on_the_results": {"notes": ["Another cut of this face gives 1.06 J/m².", "The remaining notes are on the crystal's structure and ground state.", "One compound that might be among its lowest competing phases, Y₈Te₃ (from the Materials Project, space group C2/m, with 44 atoms in its primitive cell), went uncalculated, so the energy above the hull may be too low.", "DFT often gives a metal weak moments that the real one lacks, so this one's may not be real."]}, "run_times": {"this_property": ["The learned potential PET-OMat, first guess at the structure, which DFT may not use (36 atoms): 8 s on 4 vCPUs (Intel Xeon).", "The learned potential PET-OMat, screening and relaxations of candidate slabs, 4 runs: from 55 s (at most 96 atoms, 1 face) to 3.7 min (at most 108 atoms, 6 faces) on 16 vCPUs (AMD EPYC), summing to 9.4 min.", "r²SCAN+rVV10 relaxation in a fixed cell, with its SCF unconverged, 3 runs (36 atoms, spin-polarised, cell with vacuum): from 14 min (18 k-points) to 25 min (36 k-points) on 16 vCPUs (AMD EPYC), summing to 60 min.", "r²SCAN+rVV10 relaxation in a fixed cell, 3 runs (36 atoms, spin-polarised, cell with vacuum): from 98 min (18 k-points, 4 steps) to 4.2 h (36 k-points, 14 steps) on 32 vCPUs, summing to 8.1 h.", "r²SCAN+rVV10 relaxation in a fixed cell (36 atoms, 18 k-points, spin-polarised, cell with vacuum, 4 steps): 22 min on 16 vCPUs (AMD EPYC).", "r²SCAN+rVV10 single point, with its SCF unconverged, 4 runs (36 atoms, spin-polarised, cell with vacuum): from 24 min (42 k-points) to 41 min (70 k-points) on 16 vCPUs (AMD EPYC), summing to 2.0 h.", "r²SCAN+rVV10 single point, 6 runs (36 atoms, spin-polarised): from 7.3 min (294 k-points) to 1.8 h (42 k-points, cell with vacuum) on 32 vCPUs, summing to 5.5 h.", "r²SCAN+rVV10 single point, 4 runs (36 atoms, spin-polarised): from 12 min (210 k-points) to 41 min (252 k-points) on 16 vCPUs, summing to 94 min.", "Together these used 518 vCPU-hours.", "These runs were for 4 cuts of its faces together."]}}